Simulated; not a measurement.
{"formula": "C24H32Br2N4O6", "space_group": "P-1", "property": "refractive index and optical absorption", "method": {"name": "r²SCAN+rVV10 by independent particles, moved to HSE06's gap, without excitons, local fields, phonons or spin–orbit coupling", "program": "dft", "known_error": "In our tests on three crystals of molecules or rare-gas atoms the refractive index was 6 to 9% too high, partly because their relaxed cells are denser than the measured ones."}, "notes": ["Local fields, which are strong in a molecule or a molecular ion, would lower the index most along its bonds, and can halve the birefringence, though they hardly changed a carbonate's.", "The onsets rest on HSE06's gap, which is too narrow in such crystals, and leave out excitons, which lower a real edge and so take back much of that error, or reverse it. In our two tests, that gap lay 0.3 and 0.4 eV above the measured edge of absorption.", "Coordinates of k are in the reciprocal axes of the conventional cell.", "The remaining notes are on the crystal's structure and ground state.", "In a crystal of molecules, the gap in r²SCAN+rVV10 was typically 35 to 45% narrower than by G₀W₀ in our tests."], "values": {"refractive_index_at_long_wavelengths": 1.72, "electronic_permittivity": 2.95, "refractive_index_at_589_nm": 1.76, "refractive_index_at_589_nm_by_polarisation": {"at 46° from c": 1.53, "at 47° from a": 1.78, "at 27° from b": 1.93}, "birefringence_at_long_wavelengths": 0.353, "birefringence_at_589_nm": 0.403, "abbe_number": 25, "onset_of_direct_absorption_at_1_per_μm_eV": 4.22, "onset_above_band_gap_eV": 0.0, "onset_of_direct_absorption_at_10_per_μm_eV": 4.3, "direct_absorption_at_589_nm_per_μm": 0, "efficiency_of_an_ideal_solar_cell_0.5_μm_thick_by_direct_absorption_percent": 0.0}, "structure": {"cell": {"a": 5.247, "b": 8.42, "c": 14.782, "alpha": 100.27, "beta": 92.75, "gamma": 103.33}, "sites": [["C", "2i", 0.0038, 0.2998, 0.4446], ["C", "2i", 0.0467, 0.9199, 0.988], ["C", "2i", 0.0819, 0.864, 0.6232], ["C", "2i", 0.0947, 0.0209, 0.387], ["C", "2i", 0.1389, 0.494, 0.213], ["C", "2i", 0.1519, 0.7483, 0.306], ["C", "2i", 0.2412, 0.9038, 0.0634], ["C", "2i", 0.3463, 0.4728, 0.2668], ["C", "2i", 0.3449, 0.7482, 0.0432], ["C", "2i", 0.3637, 0.7357, 0.3636], ["C", "2i", 0.4414, 0.2495, 0.8846], ["C", "2i", 0.4612, 0.5958, 0.3429], ["H", "2i", 0.0072, 0.7204, 0.4848], ["H", "2i", 0.0449, 0.401, 0.1529], ["H", "2i", 0.1184, 0.1296, 0.7297], ["H", "2i", 0.0863, 0.8453, 0.6946], ["H", "2i", 0.1236, 0.1875, 0.024], ["H", "2i", 0.1241, 0.6188, 0.5666], ["H", "2i", 0.1366, 0.9175, 0.9223], ["H", "2i", 0.1512, 0.9085, 0.1288], ["H", "2i", 0.206, 0.3634, 0.4376], ["H", "2i", 0.1897, 0.6345, 0.0399], ["H", "2i", 0.1969, 0.3681, 0.8469], ["H", "2i", 0.2829, 0.928, 0.6138], ["H", "2i", 0.4082, 0.0124, 0.0749], ["H", "2i", 0.3757, 0.4175, 0.6137], ["H", "2i", 0.4243, 0.7326, 0.9757], ["H", "2i", 0.447, 0.8321, 0.423], ["O", "2i", 0.2723, 0.0497, 0.4485], ["O", "2i", 0.3359, 0.3788, 0.8999], ["O", "2i", 0.3704, 0.1358, 0.8175], ["N", "2i", 0.0336, 0.8797, 0.319], ["N", "2i", 0.0442, 0.6292, 0.232], ["Br", "2i", 0.4654, 0.2759, 0.2375]], "relaxed_in": "r²SCAN+rVV10", "starting_structure": "a measured one from the Crystallography Open Database"}, "ground_state": {"method": "r²SCAN+rVV10", "program": "dft", "energy_above_hull_meV_per_atom": 177, "magnetic_order": "none"}, "notes_on_the_results": {"notes": ["Every transition is moved up by 0.82 eV, which makes the least direct gap 4.22 eV, as in HSE06. That is also its band gap.", "The transition across r²SCAN+rVV10's least direct gap, at the zone-boundary point k = (0.5, −0.5, 0), is weak: its Kane energy 2|p|²/m is 0.66 eV, as a mean over polarisations. That is summed over the 2 transitions within about 0.03 eV of the lowest. The first transition at that point whose mean Kane energy is 1 eV or more lies 0.57 eV higher. But absorption is strong just above that gap, so the transition across the least direct gap doesn't describe the edge.", "Some polarisation reaches 1 per μm at 4.22 eV, and each has done so by 5.02 eV. But they don't all reach it at once until 5.75 eV.", "Up to 11 eV, the mean ε₂, smoothed by 0.1 eV, has 5 peaks, of which the lowest in energy and the most prominent are 1.8 at 4.5 eV, 2.5 at 5.0 eV, 1.8 at 6.7 eV and 2.5 at 9.8 eV.", "The remaining notes are on the crystal's structure and ground state.", "Its volume ends 6% smaller than in the measured structure from which it began. The calculation leaves out thermal and zero-point expansion."]}, "run_times": {"this_property": ["HSE06 single point with band energies (68 atoms, 16 k-points, bands at 4 k-points): 40 s on 32 vCPUs (Intel Xeon).", "r²SCAN+rVV10 single point with independent-particle optics (68 atoms, 30 k-points, 255 bands, k·p interpolation between the k-points): 75 s on 16 vCPUs (Intel Xeon).", "r²SCAN+rVV10 single point with independent-particle optics (68 atoms, 30 k-points, 1 k-point for the optics, 93 empty bands): 21 s on 16 vCPUs (AMD EPYC).", "Together these used 47 vCPU-minutes."]}}